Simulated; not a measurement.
{"formula": "MnI2", "space_group": "P-3m1", "property": "relaxed structure and ground state", "method": {"name": "revPBE", "program": "dft", "in_general": "The crystal is relaxed with density functional theory in a plane-wave PAW code, using revPBE, a GGA functional, with spin. DFT starts from a learned potential's guess (PET-MAD or PET-OMat) where that lies near the starting structure, and from the starting structure too where the guess goes far. A few collinear magnetic orders are tried wherever a moment survives, and the relaxation keeps the starting symmetry unless such an order lowers it. All this is at 0 K, for perfectly ordered crystals, without zero-point energy, spin–orbit coupling, a Hubbard U or long-range dispersion forces.", "caveats": ["Spin–orbit coupling, which is left out, may narrow this gap. In our tests on 207 iodides, pooled over methods from PBE and r²SCAN to hybrids and G₀W₀, it took 0.2 eV off the gap in the median, and up to 0.5."]}, "caution": "Some of these results are doubtful; see the notes after them.", "values": {"volume_Å3_per_atom": 48.67, "density_g_per_cm3": 3.51, "formation_energy_eV_per_atom": -0.5, "band_gap_eV": 1.82, "least_direct_gap_eV": 1.83, "magnetic_order": "antiferromagnetic", "net_spin_moment_μB_per_formula_unit": 0.0, "largest_atomic_spin_moment_μB": 4.48}, "structure": {"cell": {"a": 4.22, "c": 9.467}, "sites": [["Mn", "1a", 0, 0, 0], ["I", "2d", "1/3", "2/3", 0.1746]], "relaxed_in": "revPBE", "starting_structure": "a calculated one from the Materials Project", "before_relaxation": {"space_group": "P-3m1", "cell": {"a": 4.169, "c": 7.146}, "sites": [["Mn", "1a", 0, 0, 0], ["I", "2d", "1/3", "2/3", 0.2309]]}}, "measured": ["Measured at an unlisted temperature: a = 4.160 Å and c = 6.820 Å (Wyckoff, Crystal Structures, volume 1, 1963; COD 9009110). The relaxed volume is 42.9% larger. Only the cell is compared, since that entry's coordinates are uncertain."], "notes_on_the_results": {"notes": ["Relaxed MnI₂: space group P-3m1, 3 atoms in the primitive cell, 48.67 Å³ per atom, 3.51 g/cm³", "Neighbours: Mn has 6 I at 2.94 Å [MnI₆ octahedron]. I has 3 Mn at 2.94 Å.", "The strongest bonds, judged by their lengths, form layers, and the shortest contact between those is I–I at 6.63 Å.", "DFT ends in this structure from a learned potential's guess, which lay near the starting structure.", "Formation energy: −0.500 eV per atom, from α-Mn (space group I-43m, taken as ferrimagnetic, unlike the real metal) and solid I₂ (space group Cmce).", "Magnetism: antiferromagnetic, with no net moment. Spins are opposed in 2/3 of the Mn–Mn pairs at 4.22 Å. The moments within atomic spheres, whose radii are about 0.4 of each atom's shortest bond and so grow with it, are Mn ±4.48 μB.", "This is the lowest state found from nine collinear starts. On the structure relaxed from parallel spins, rougher runs with fewer k-points give the states these energies in meV per Mn, by the share of Mn–Mn pairs that are opposed: this order (2/3 at 4.23 Å, 1/3 at 7.32 Å and all at 9.51 Å), −10.4; 2/3 at 4.23 Å, 2/3 at 7.32 Å and none at 9.51 Å, −8.8; 2/3 at 4.23 Å, 2/3 at 7.32 Å and all at 9.51 Å, −8.8; none at 4.23 Å, none at 7.32 Å and all at 9.51 Å, 0.0; parallel, 0. With each relaxed and with the full k-points, this state lies 10.8 meV per Mn below parallel spins.", "By our own fit to the orders' energies, the Mn–Mn pairs at 4.23 Å favour opposed spins, yet this order has 1/3 of them parallel. So a non-collinear order, which this search leaves out, may be lower.", "This order strains the crystal by up to 0.2% and shifts atoms by up to 0.01 Å, which is averaged out in the structure above.", "Band gap (revPBE): 1.82 eV, indirect. The least direct gap is 1.83 eV. That is in the zone of the magnetic cell, which is 4 times as large as the crystal's primitive cell and folds its bands. Spin–orbit coupling, which is left out, may narrow this gap. In our tests on 207 iodides, pooled over methods from PBE and r²SCAN to hybrids and G₀W₀, it took 0.2 eV off the gap in the median, and up to 0.5."], "on_the_method": {"caveats": ["By our own fit to the orders' energies, the Mn–Mn pairs at 4.23 Å favour opposed spins, yet this order has 1/3 of them parallel. So a non-collinear order, which this search leaves out, may be lower.", "Its layers, chains or molecules are all but unbound in this functional, so its volume probably depends on where the relaxation stopped."]}}, "run_times": {"this_calculation": ["revPBE single point, 13 runs (spin-polarised): from 4 s (3 atoms, 144 k-points) to 8 s (12 atoms, 24 k-points, light settings) on 4 vCPUs, summing to 63 s.", "revPBE relaxation, 4 runs (3 atoms, spin-polarised): from 4 s (72 k-points, 2 steps) to 17 s (144 k-points, 15 steps) on 4 vCPUs (AMD EPYC), summing to 40 s.", "revPBE relaxation, 2 runs (spin-polarised, 5 steps): 14 s (6 atoms, 288 k-points) and 1.9 min (12 atoms, 144 k-points) on 16 vCPUs.", "revPBE single point with band energies, 3 runs (12 atoms, 144 k-points, spin-polarised): from 16 s (bands at 22 k-points) to 32 s (bands at 33 k-points) on 16 vCPUs, summing to 72 s.", "Together these used 61 vCPU-minutes."]}}